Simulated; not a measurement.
{"formula": "C4H14Cl4N2Sn", "space_group": "P2_1/c", "property": "orbital make-up of the electronic states", "method": {"name": "r²SCAN+rVV10, with Löwdin's projections of the states", "program": "our DFT code", "known_error": "In our tests on 61 crystals, our DFT code and VASP agreed within 0.05 eV on a centre and 1 point on a share nine times in ten, but another choice of orbitals often changes a share by 10 to 60% of itself, and typically moves a centre by 0.1 eV, or by 0.3 for an early metal's d and 0.7 for a metal's p."}, "notes": ["Our DFT code projects the states on free atoms' orbitals, made orthogonal by Löwdin's method, and our own script averages over energy, so counts and shares are approximate.", "A shell's centre is the mean energy of the middle 80% of its filled states, over all its element's atoms, and its marks are the means around their 10% and 90% points. Its count includes its share of the bonds, so a formally empty shell has one too.", "Energies are from the valence-band top, and states are counted down to −12 eV, or −17 for Sn 5s. A shell may have gaps between its marks, so its centre is a mean and needn't be a level. Weight in a distant band can pull a mark far out, and the centre too.", "The shares of the highest filled and the lowest empty state are means over any states that are degenerate with them. Those within 0.3 eV can differ, since a flatter band nearby can outweigh that state.", "The rest of the states lies in shells that aren't named, such as most elements' outer s, or in no orbital, as between the atoms.", "These states are calculated without spin–orbit coupling, which would split Sn 5p.", "The remaining notes are on the crystal's structure and ground state.", "In a crystal of molecules, the gap in r²SCAN+rVV10 was typically 35 to 45% narrower than by G₀W₀ in our tests."], "caution": "Some of these results are doubtful; see the notes after them.", "structure": {"cell": {"a": 6.266, "b": 7.982, "c": 11.914, "beta": 110.12}, "sites": [["N", "4e", 0.2966, 0.1728, 0.071], ["H", "4e", 0.1518, 0.0993, 0.598], ["H", "4e", 0.1522, 0.1305, 0.4498], ["H", "4e", 0.3451, 0.1941, 0.2539], ["H", "4e", 0.3928, 0.1354, 0.0212], ["H", "4e", 0.4098, 0.0802, 0.5676], ["H", "4e", 0.4028, 0.7161, 0.283], ["H", "4e", 0.4736, 0.015, 0.2146], ["Sn", "2a", 0, 0, 0], ["C", "4e", 0.2485, 0.1472, 0.5445], ["C", "4e", 0.4376, 0.1478, 0.1979], ["Cl", "4e", 0.0111, 0.0695, 0.8034], ["Cl", "4e", 0.2773, 0.7223, 0.5175]], "relaxed_in": "r²SCAN+rVV10", "starting_structure": "a measured one from the Crystallography Open Database"}, "values": {"filled_shells": {"N 2p": {"electrons_per_atom": 3.9, "centre_eV": -5.3, "lower_mark_eV": -11.0, "upper_mark_eV": -0.9}, "H 1s": {"electrons_per_atom": 0.7, "centre_eV": -5.15, "lower_mark_eV": -11.2, "upper_mark_eV": -2.1}, "Sn 5s": {"electrons_per_atom": 1.0, "centre_eV": -7.07, "lower_mark_eV": -13.9, "upper_mark_eV": -4.2}, "Sn 5p": {"electrons_per_atom": 1.2, "centre_eV": -2.86, "lower_mark_eV": -5.8, "upper_mark_eV": -1.7}, "C 2p": {"electrons_per_atom": 3.2, "centre_eV": -4.0, "lower_mark_eV": -6.5, "upper_mark_eV": -2.2}, "Cl 3p": {"electrons_per_atom": 5.5, "centre_eV": -1.0, "lower_mark_eV": -3.0, "upper_mark_eV": -0.2}}, "shares_within_0.3_eV_of_the_valence_band_top_percent": {"Cl 3p": 94, "N 2p": 3, "C 2p": 1, "H 1s": 1, "the rest": 1}, "shares_within_0.3_eV_of_the_conduction_band_bottom_percent": {"Sn 5s": 43, "Cl 3p": 30, "N 2p": 12, "H 1s": 3, "C 2p": 2, "the rest": 10}, "shares_of_the_highest_filled_state_percent": {"Cl 3p": 99}, "shares_of_the_lowest_empty_state_percent": {"Sn 5s": 43, "Cl 3p": 30, "N 2p": 11, "H 1s": 3, "C 2p": 2, "the rest": 11}}, "ground_state": {"method": "r²SCAN+rVV10", "program": "our DFT code", "energy_above_hull_meV_per_atom": 101, "magnetic_order": "none"}, "notes_on_the_results": {"notes": ["What a shell has below the lowest energy that is counted, as in the 2s bands of N, O and F, is left out, so its count can be short. That limit may run through a band here, so the marks and centres of N 2p and H 1s may depend on it."]}, "run_times": {"this_property": ["Our DFT code, r²SCAN+rVV10 single point with density of states (50 atoms, 48 k-points, 315-point k-mesh for the density of states): 58 s on 16 vCPUs (AMD EPYC)."]}}